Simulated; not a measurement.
{"formula": "MgSiO3", "space_group": "Pbca", "property": "band gap", "method": {"name": "HSE06, without phonons or spin–orbit coupling, but for the values that name the coupling", "program": "dft"}, "structure": {"cell": {"a": 5.174, "b": 18.238, "c": 8.811}, "sites": [["Mg", "8c", 0.1359, 0.1241, 0.1543], ["Mg", "8c", 0.143, 0.1232, 0.5128], ["Si", "8c", 0.0497, 0.7284, 0.6582], ["Si", "8c", 0.2004, 0.0265, 0.8373], ["O", "8c", 0.0327, 0.6833, 0.1596], ["O", "8c", 0.0412, 0.6889, 0.4973], ["O", "8c", 0.1062, 0.5525, 0.6939], ["O", "8c", 0.1674, 0.1969, 0.7213], ["O", "8c", 0.1882, 0.5674, 0.9827], ["O", "8c", 0.1987, 0.5623, 0.3402]], "relaxed_in": "r²SCAN", "starting_structure": "a measured one from the Crystallography Open Database"}, "values": {"band_gap_eV": 6.77, "gap_type": "direct", "valence_top_at": "Γ", "conduction_bottom_at": "Γ", "least_direct_gap_eV": 6.77, "band_gap_with_spin_orbit_eV": 6.77}, "measured": ["Measured: band gap 8.8 eV (enstatite, 300 K, normal-incidence specular reflectance)."], "ground_state": {"method": "r²SCAN", "program": "dft", "energy_above_hull_meV_per_atom": 0, "band_gap_eV": 5.69, "magnetic_order": "none"}, "notes_on_the_results": {"notes": ["Spin–orbit coupling doesn't change the gap in r²SCAN on this structure, and so is taken not to change HSE06's."], "on_the_method": {"known_error": "In our tests on 19 crystals other than halides to which it gave over 6 eV, HSE06 missed the measured gap, mostly an edge of absorption, by 0.65 eV on average, and was usually too narrow."}}, "run_times": {"this_property": ["HSE06 single point (80 atoms, 8 k-points): 30 s on 32 vCPUs (AMD EPYC).", "r²SCAN+SOC single point with band energies (80 atoms, 12 k-points, with a search for the band edges over many further k-points): 88 s on 16 vCPUs (AMD EPYC).", "Together these used 39 vCPU-minutes.", "Of these, the runs added for a study of the band edges with spin–orbit coupling (methods run: r²SCAN+SOC) used 23 vCPU-minutes.", "A calculation may also rest on runs that weren't added for it."]}}